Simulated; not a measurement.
{"formula": "Ti4VFe5", "space_group": "P4/mmm", "property": "magnetic moments under pressure", "method": {"name": "r²SCAN, from cells of slightly less and more volume with the shape and atoms relaxed, at 0 K", "program": "dft", "known_error": "In our tests of r²SCAN on three strongly magnetic metals, the net moment's fall with pressure was within 12% of the measured one in two of them, but three times too small in YFe₂, and in 29 crystals whose d ln m/d ln V was 1 or more, another meta-GGA found no magnetic order in half, and typically differed by a factor of two in the rest."}, "notes": ["The remaining notes are on the crystal's structure and ground state.", "r²SCAN puts the magnetic metals Cr, Fe and Co too low in energy beside many of their compounds, so one that has been made can seem unstable, most of all where that element is among its competing phases.", "r²SCAN can give a metal moments that are too large, or that the real one lacks, and can choose the wrong order."], "caution": "Some of these results are doubtful; see the notes after them.", "values": {"log_moment_slope_with_log_volume": 3.46, "hydrostatic_bulk_modulus_GPa": 100}, "structure": {"cell": {"a": 2.982, "c": 14.974}, "sites": [["Ti", "2g", 0, 0, 0.2], ["Ti", "2g", 0, 0, 0.3999], ["V", "1a", 0, 0, 0], ["Fe", "1d", 0.5, 0.5, 0.5], ["Fe", "2h", 0.5, 0.5, 0.0948], ["Fe", "2h", 0.5, 0.5, 0.2985]], "relaxed_in": "r²SCAN", "starting_structure": "a calculated one from the Alexandria database"}, "ground_state": {"method": "r²SCAN", "program": "dft", "energy_above_hull_meV_per_atom": 20, "magnetic_order": "ferrimagnetic"}, "notes_on_the_results": {"notes": ["With 0.5% less and more volume (steps of 0.005 in ln V), and the shape and atoms relaxed, in the same magnetic order, the pressure changes by +0.473 and −0.530 GPa, which is a bulk modulus of 100 GPa. Each 1% of volume changes a by 0.37% and c by 0.27%.", "The integral of the spin density's size, which is 1.73 μB per atom, changes by −1.88% when squeezed and by +1.58% when stretched, so d ln m/d ln V is 3.46. The net moment changes by −0.0765 and +0.0550 μB per formula unit.", "The usual steps of 2%, with a looser tolerance on the forces, were set aside, since their pressures changed unevenly and their spin densities changed unevenly. That may be the crystal's own response, in which case these results hold only for small changes of volume, or it may be numerical, as where a run ends in a higher electronic state. Even at the small step the two sides' moduli differ by about a tenth or more, so their mean is rough.", "Its elastic constants give a hydrostatic bulk modulus of 88.2 GPa instead, so the modulus and any slopes are rough.", "The three cells that give the values were all relaxed in the DFT code. The run times, inputs and messages also cover those of the larger steps."]}, "run_times": {"this_property": ["r²SCAN relaxation in a fixed cell, 7 runs (10 atoms, 676 k-points, spin-polarised): from 12 s (2 steps) to 38 s (4 steps) on 16 vCPUs (AMD EPYC), summing to 3.2 min.", "r²SCAN relaxation in a fixed cell, 5 runs (10 atoms, 676 k-points, spin-polarised): from 71 s (3 steps) to 4.0 min (4 steps) on 4 vCPUs (Intel Xeon), summing to 11 min.", "Together these used 93 vCPU-minutes."]}}